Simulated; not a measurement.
{"formula": "LuNbO4", "space_group": "C2/m", "property": "Seebeck coefficient against doping and temperature", "of": {"carriers": "electrons"}, "method": {"name": "Boltzmann equation at a constant relaxation time, on r²SCAN's bands with spin–orbit coupling", "program": "The DFT code and BoltzTraP2 26.3.1", "known_error": "In our only tests with gaps over 1 eV in r²SCAN, on three oxides and TiCoSb, whose gaps reach 2.2 eV, it fell short of all 14 measured coefficients, typically by a third."}, "notes": ["BoltzTraP2 interpolated the bands from 139 k-points that symmetry leaves distinct, and misses further points near the edges by about 2 meV.", "Each mass is that of one parabolic band with as many electrons and the same conductivity or Seebeck coefficient.", "The values without an axis are for grains of all orientations side by side. In so low a symmetry the axes are the conductivity's principal ones, which are found anew at each doping and temperature.", "While one sign of carrier conducts, the coefficient depends on how the relaxation time changes with energy, and not on its length. The second set of values has scattering in proportion to the density of states, which in doped crystals missed measurements by more, nearly always falling short, and sometimes had the wrong sign.", "The highest power factor is sought among the dopings of 10¹⁷ to 10²¹ per cm³ that give the coefficient the carriers' own sign, and leave the Fermi level within 0.5 eV of the gap.", "Doping only moves the Fermi level in the static crystal's bands, which is crude at 10²¹ per cm³. Phonon drag and polarons are left out, and whether the crystal can be so doped or so heated isn't calculated.", "The remaining notes are on the crystal's structure and ground state.", "In a wide-gap oxide of Ti, V, Nb, Ta, Mo or W, the gap in r²SCAN is typically 0 to 15% below the measured edge of absorption, by our tests."], "structure": {"cell": {"a": 13.281, "b": 3.954, "c": 7.047, "beta": 106.57}, "sites": [["Lu", "4i", 0.1962, 0, 0.2915], ["Nb", "4i", 0.0987, 0, 0.7102], ["O", "4i", 0.0496, 0, 0.3675], ["O", "4i", 0.1332, 0, 0.9779], ["O", "4i", 0.243, 0, 0.6415], ["O", "4i", 0.3753, 0, 0.3069]], "relaxed_in": "r²SCAN", "starting_structure": "a calculated one from the Materials Project"}, "values": {"net_doping_per_cm3": [1e+18, 1e+19, 1e+20, 1e+21], "seebeck_coefficient_microvolt_per_K": {"300 K": [-539, -342, -161, -45], "600 K": [-633, -435, -242, -77], "900 K": [-683, -485, -289, -110]}, "seebeck_coefficient_with_scattering_by_density_of_states_microvolt_per_K": {"300 K": [-481, -286, -113, -10], "600 K": [-571, -374, -183, -29], "900 K": [-622, -424, -229, -54]}, "seebeck_coefficient_by_axis_microvolt_per_K": {"best conducting": {"300 K": [-542, -346, -166, -53], "600 K": [-643, -445, -253, -89], "900 K": [-697, -499, -303, -124]}, "second": {"300 K": [-537, -340, -158, -35], "600 K": [-624, -426, -233, -59], "900 K": [-668, -470, -273, -87]}, "third": {"300 K": [-528, -331, -147, -4], "600 K": [-602, -404, -209, -22], "900 K": [-640, -441, -244, -49]}}, "conductivity_over_relaxation_time_1e18_per_ohm_m_s": {"300 K": [0.022, 0.22, 2.1, 17], "600 K": [0.02, 0.2, 1.9, 15], "900 K": [0.017, 0.17, 1.6, 13]}, "conductivity_over_relaxation_time_by_axis_1e18_per_ohm_m_s": {"best conducting": {"300 K": [0.037, 0.37, 3.7, 34], "600 K": [0.035, 0.35, 3.5, 30], "900 K": [0.032, 0.31, 3.1, 26]}, "second": {"300 K": [0.019, 0.19, 1.9, 14], "600 K": [0.017, 0.17, 1.6, 11], "900 K": [0.013, 0.13, 1.3, 9.1]}, "third": {"300 K": [0.0093, 0.093, 0.86, 4.1], "600 K": [0.0072, 0.071, 0.66, 3.3], "900 K": [0.0051, 0.05, 0.47, 2.6]}}, "fermi_level_above_the_conduction_band_bottom_eV": {"300 K": [-0.1, -0.04, 0.04, 0.21], "600 K": [-0.25, -0.13, 0.0, 0.2], "900 K": [-0.44, -0.26, -0.07, 0.17]}, "conductivity_mass_in_electron_masses": {"300 K": [1.3, 1.3, 1.3, 1.6], "600 K": [1.4, 1.4, 1.5, 1.9], "900 K": [1.7, 1.7, 1.7, 2.2]}, "seebeck_mass_in_electron_masses": {"300 K": [1.4, 1.4, 1.5, 1.5], "600 K": [1.5, 1.5, 1.5, 1.3], "900 K": [1.4, 1.4, 1.4, 1.3]}, "highest_power_factor_over_relaxation_time_1e10_W_per_m_K2_s": {"300 K": 5.7, "600 K": 14, "900 K": 19}, "doping_at_that_power_factor_per_cm3": {"300 K": 2e+20, "600 K": 3e+20, "900 K": 4e+20}, "seebeck_coefficient_at_that_power_factor_microvolt_per_K": {"300 K": -122, "600 K": -157, "900 K": -175}, "gap_of_these_bands_eV": 3.63}, "ground_state": {"method": "r²SCAN", "program": "dft", "energy_above_hull_meV_per_atom": 85, "magnetic_order": "none"}, "notes_on_the_results": {"notes": ["The bands have a gap of 3.63 eV, against a gap of 3.76 eV without spin–orbit coupling.", "Within 0.3 eV of their bottom, the conduction bands have minima at the zone-boundary point k = (0, 0, 0.5) (one valley). Here k is in the reciprocal axes of the conventional cell. Valleys with a barrier of under 15 meV between them count as one.", "The remaining notes are on the crystal's structure and ground state.", "The crystal lies 85 meV per atom above another structure of this formula, one from the Materials Project in space group C2/c."]}, "run_times": {"this_property": ["r²SCAN+SOC single point with band energies, 2 runs (12 atoms, 72 k-points): 15 s (bands at 107 k-points) and 24 s (bands at 72 k-points) on 16 vCPUs.", "BoltzTraP2, band interpolation and Boltzmann transport (12 atoms, 19 bands, 139 irreducible k-points): 6 s on 4 vCPUs (Intel Xeon).", "BoltzTraP2, band interpolation and search for valleys (12 atoms, 19 bands, 139 irreducible k-points): 2 s on 4 vCPUs (Intel Xeon).", "Together these used 11 vCPU-minutes."]}}